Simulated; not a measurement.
{"formula": "Sc2Co2Si2C", "space_group": "C2/m", "property": "Bader charges", "method": {"name": "r²SCAN, with Bader's analysis of the density", "program": "our DFT code", "known_error": "In our tests on over 100 crystals, our DFT code's and VASP's mean charges of an element differed by 0.01 e in the median, and by about 0.3 e at most, in perchlorates, where our DFT code's match a calculation with all the electrons."}, "notes": ["A Bader charge is not an oxidation state: in a salt it's usually smaller, and in an alloy it also counts how the atoms share the space.", "Our own script averages the atoms' charges, and gives any maximum of the density on a bond between two like atoms of a non-metal or metalloid to those atoms.", "Electrons between the atoms, as in an electride, count as an atom's unless the density has a maximum there.", "The remaining notes are on the crystal's structure and ground state.", "r²SCAN puts the magnetic metals Cr, Fe and Co too low in energy beside many of their compounds, so one that has been made can seem unstable, most of all where that element is among its competing phases."], "values": {"mean_charges_e": {"Sc": 1.62, "Co": -0.45, "Si": -0.5, "C": -1.34}, "mean_basin_volumes_Å3": {"Sc": 10.5, "Co": 13.2, "Si": 17.3, "C": 12.2}}, "structure": {"cell": {"a": 10.116, "b": 3.683, "c": 6.44, "beta": 128.25}, "sites": [["Sc", "4i", 0.4364, 0, 0.7078], ["Co", "4i", 0.202, 0, 0.0923], ["Si", "4i", 0.1498, 0, 0.6901], ["C", "2a", 0, 0, 0]], "relaxed_in": "r²SCAN", "starting_structure": "a calculated one from the Alexandria database"}, "ground_state": {"method": "r²SCAN", "program": "our DFT code", "energy_above_hull_meV_per_atom": 30, "magnetic_order": "none"}, "run_times": {"this_property": ["Our DFT code, r²SCAN single point with Bader charges (7 atoms, 1,080 k-points): 13 s on 16 vCPUs (AMD EPYC)."]}}